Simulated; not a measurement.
{"material": "amorphous InPrO₃ on GaN", "family": "amorphous insulators on GaN and silicon carbide", "design": {"channel": "GaN", "host": "In", "guest": "Pr", "share": 0.5, "nitrogen": 0}, "what": "one periodic stack of amorphous InPrO₃ and GaN(0001), with two interfaces", "formula": "Ga120In22Pr22H18N120O75", "method": "Quenched from the melt with the learned potential PET-MAD, and partly relaxed in r²SCAN (our DFT code) with the channel's inner planes held. The barriers use this stack's line-up, HSE06 edges for the channel, and dielectric-dependent PBE0 edges for the vibrating glass. The channel is two mirrored halves, whose backs are capped with hydrogen and face each other across a gap.", "check_against_measurements": {"summary": "Barriers for holes were compared with 18 photoemission values from three groups, mostly of simple oxides on GaN. A change of insulator within one group's values was 0.63 eV off, against 1.03 eV for predicting no change, but among the metal oxides alone it was hardly better than predicting no change. Barriers for electrons failed the same check (1.6 eV off, no better than no change), and oxynitrides, the interface's own dipole and the other properties are unchecked.", "properties": {"barrier for holes": {"bar": "missed, with an error in a change of 0.63 eV, where 0.5 was allowed and predicting no change gives 1.03", "least_change_taken_as_resolved": "0.65 eV"}}, "failed": {"barrier for electrons": "an error in a change of 1.63 eV, against a bar of 0.50 and 1.60 for predicting no change"}}, "known_limit": "Against 12 measured cases on GaN and SiC, ten of this method's conduction edges were within about 0.8 eV, as often high as low. MgO's was about 3 eV too low, and that of an oxide of Al and Ti 1.5 eV too high. So a change in the barrier for electrons between insulators was no better than predicting none. Where our DFT code holds a lanthanide's 4f shell in the core, it uses pslibrary's PAW files with an added f projector. That projector was set by agreement with VASP, so a repeat in VASP isn't wholly independent.", "caveats": ["The learned potential treated Pr as La. DFT has Pr with its 4f shell in the core, so the edges leave out any 4f levels.", "By our own rule, a cell is partly crystallised if its cations' strongest Bragg peak is over half a perfect crystal's. Glassy ones have 0.15 to 0.4 of it, and some lie between.", "The hybrid's gaps of these glasses can miss those of real films by about 2 eV either way. Silica's is 9.9 eV against a measured 8.9 (Afanas'ev and Stesmans, 2000), and MgO's barriers on GaN are 2.3 eV for holes and 0.1 for electrons, against a measured 1.2 and 2.8 (Supardan and colleagues, 2019)."], "quench_ps": 13.8, "partly_crystallised": false, "strongest_bragg_peak_of_the_cations": 0.271, "barriers_ev": {"electrons": 0.385, "holes": 0.291}, "r2scan_gap_at_one_k_point_ev": 2.012, "largest_force_left_ev_angstrom": 0.089, "structure_from_learned_potential": {"lattice_angstrom": [[9.567, 5.524, 0.0], [-9.567, 5.524, 0.0], [0.0, 0.0, 48.774]], "sites_fractional": [["Ga", 0.0021, 0.504, 0.573], ["Ga", 0.1724, 0.8337, 0.5689], ["Ga", 0.0115, 0.0023, 0.5752], ["Ga", 0.1712, 0.3293, 0.576], ["Ga", 0.3336, 0.6624, 0.5762], ["Ga", 0.3456, 0.1739, 0.5777], ["Ga", 0.5043, 0.5058, 0.5772], ["Ga", 0.6676, 0.8498, 0.5739], ["Ga", 0.5181, 0.9951, 0.5755], ["Ga", 0.6747, 0.3387, 0.5778], ["Ga", 0.8341, 0.6687, 0.5776], ["Ga", 0.8332, 0.165, 0.5699], ["N", 0.1726, 0.6681, 0.5605], ["N", 0.3459, 0.0019, 0.565], ["N", 0.1763, 0.1675, 0.562], ["N", 0.3336, 0.4969, 0.5625], ["N", 0.4942, 0.825, 0.5601], ["N", 0.5099, 0.3401, 0.5631], ["N", 0.6719, 0.6792, 0.5637], ["N", 0.8438, 0.0034, 0.5617], ["N", 0.6693, 0.1707, 0.5617], ["N", 0.8347, 0.504, 0.5621], ["N", 0.0035, 0.8318, 0.562], ["N", 0.0027, 0.333, 0.5626], ["Ga", 0.1683, 0.666, 0.5208], ["Ga", 0.3367, 0.0027, 0.5222], ["Ga", 0.1686, 0.1675, 0.5223], ["Ga", 0.3341, 0.4997, 0.5226], ["Ga", 0.4984, 0.8315, 0.521], ["Ga", 0.5017, 0.335, 0.5231], ["Ga", 0.6668, 0.6676, 0.523], ["Ga", 0.8346, 0.9991, 0.5211], ["Ga", 0.6659, 0.1682, 0.5214], ["Ga", 0.8322, 0.5003, 0.5223], ["Ga", 0.9982, 0.8321, 0.5216], ["Ga", 0.002, 0.3342, 0.5216], ["N", 0.0, 0.5, 0.5089], ["N", 0.1667, 0.8333, 0.5089], ["N", 0.0, 0.0, 0.5089], ["N", 0.1667, 0.3333, 0.5089], ["N", 0.3333, 0.6667, 0.5089], ["N", 0.3333, 0.1667, 0.5089], ["N", 0.5, 0.5, 0.5089], ["N", 0.6667, 0.8333, 0.5089], ["N", 0.5, 0.0, 0.5089], ["N", 0.6667, 0.3333, 0.5089], ["N", 0.8333, 0.6667, 0.5089], ["N", 0.8333, 0.1667, 0.5089], ["Ga", 0.0, 0.5, 0.4688], ["Ga", 0.1667, 0.8333, 0.4688], ["Ga", 0.0, 0.0, 0.4688], ["Ga", 0.1667, 0.3333, 0.4688], ["Ga", 0.3333, 0.6667, 0.4688], ["Ga", 0.3333, 0.1667, 0.4688], ["Ga", 0.5, 0.5, 0.4688], ["Ga", 0.6667, 0.8333, 0.4688], ["Ga", 0.5, 0.0, 0.4688], ["Ga", 0.6667, 0.3333, 0.4688], ["Ga", 0.8333, 0.6667, 0.4688], ["Ga", 0.8333, 0.1667, 0.4688], ["N", 0.1667, 0.6667, 0.4556], ["N", 0.3333, 1.0, 0.4556], ["N", 0.1667, 0.1667, 0.4556], ["N", 0.3333, 0.5, 0.4556], ["N", 0.5, 0.8333, 0.4556], ["N", 0.5, 0.3333, 0.4556], ["N", 0.6667, 0.6667, 0.4556], ["N", 0.8333, 1.0, 0.4556], ["N", 0.6667, 0.1667, 0.4556], ["N", 0.8333, 0.5, 0.4556], ["N", 0.0, 0.8333, 0.4556], ["N", 1.0, 0.3333, 0.4556], ["Ga", 0.1667, 0.6667, 0.4155], ["Ga", 0.3333, 1.0, 0.4155], ["Ga", 0.1667, 0.1667, 0.4155], ["Ga", 0.3333, 0.5, 0.4155], ["Ga", 0.5, 0.8333, 0.4155], ["Ga", 0.5, 0.3333, 0.4155], ["Ga", 0.6667, 0.6667, 0.4155], ["Ga", 0.8333, 1.0, 0.4155], ["Ga", 0.6667, 0.1667, 0.4155], ["Ga", 0.8333, 0.5, 0.4155], ["Ga", 0.0, 0.8333, 0.4155], ["Ga", 1.0, 0.3333, 0.4155], ["N", 0.0, 0.5, 0.4024], ["N", 0.1667, 0.8333, 0.4024], ["N", 0.0, 0.0, 0.4024], ["N", 0.1667, 0.3333, 0.4024], ["N", 0.3333, 0.6667, 0.4024], ["N", 0.3333, 0.1667, 0.4024], ["N", 0.5, 0.5, 0.4024], ["N", 0.6667, 0.8333, 0.4024], ["N", 0.5, 0.0, 0.4024], ["N", 0.6667, 0.3333, 0.4024], ["N", 0.8333, 0.6667, 0.4024], ["N", 0.8333, 0.1667, 0.4024], ["Ga", 0.0, 0.5, 0.3623], ["Ga", 0.1667, 0.8333, 0.3623], ["Ga", 0.0, 0.0, 0.3623], ["Ga", 0.1667, 0.3333, 0.3623], ["Ga", 0.3333, 0.6667, 0.3623], ["Ga", 0.3333, 0.1667, 0.3623], ["Ga", 0.5, 0.5, 0.3623], ["Ga", 0.6667, 0.8333, 0.3623], ["Ga", 0.5, 0.0, 0.3623], ["Ga", 0.6667, 0.3333, 0.3623], ["Ga", 0.8333, 0.6667, 0.3623], ["Ga", 0.8333, 0.1667, 0.3623], ["N", 0.1667, 0.6667, 0.3491], ["N", 0.3333, 1.0, 0.3491], ["N", 0.1667, 0.1667, 0.3491], ["N", 0.3333, 0.5, 0.3491], ["N", 0.5, 0.8333, 0.3491], ["N", 0.5, 0.3333, 0.3491], ["N", 0.6667, 0.6667, 0.3491], ["N", 0.8333, 1.0, 0.3491], ["N", 0.6667, 0.1667, 0.3491], ["N", 0.8333, 0.5, 0.3491], ["N", 0.0, 0.8333, 0.3491], ["N", 1.0, 0.3333, 0.3491], ["H", 0.3333, 1.0, 0.3282], ["H", 0.1667, 0.1667, 0.3282], ["H", 0.3333, 0.5, 0.3282], ["H", 0.5, 0.8333, 0.3282], ["H", 0.6667, 0.6667, 0.3282], ["H", 0.6667, 0.1667, 0.3282], ["H", 0.8333, 0.5, 0.3282], ["H", 0.0, 0.8333, 0.3282], ["H", 1.0, 0.3333, 0.3282], ["Ga", 0.9972, 0.4957, 0.0072], ["Ga", 0.1572, 0.8244, 0.9996], ["Ga", 0.9913, 0.9916, 0.9995], ["Ga", 0.1637, 0.3255, 0.9992], ["Ga", 0.3267, 0.6582, 0.0007], ["Ga", 0.3281, 0.1598, 0.9987], ["Ga", 0.4896, 0.4906, 0.0003], ["Ga", 0.6572, 0.8261, 0.0013], ["Ga", 0.4956, 0.9955, 0.9997], ["Ga", 0.6612, 0.3276, 0.9986], ["Ga", 0.8288, 0.6618, 0.9994], ["Ga", 0.8274, 0.1607, 0.0], ["N", 0.163, 0.6622, 0.0146], ["N", 0.3264, 0.9927, 0.0123], ["N", 0.1604, 0.158, 0.0127], ["N", 0.3266, 0.4927, 0.0137], ["N", 0.4915, 0.8275, 0.0135], ["N", 0.4955, 0.3273, 0.0126], ["N", 0.6594, 0.6582, 0.0128], ["N", 0.8266, 0.9943, 0.0133], ["N", 0.6622, 0.1631, 0.013], ["N", 0.8284, 0.4941, 0.0128], ["N", 0.9933, 0.8272, 0.0132], ["N", 0.9968, 0.3273, 0.0128], ["Ga", 0.1681, 0.6681, 0.0544], ["Ga", 0.3327, 0.9995, 0.0526], ["Ga", 0.1662, 0.1652, 0.0527], ["Ga", 0.3327, 0.4991, 0.0534], ["Ga", 0.4991, 0.8332, 0.0534], ["Ga", 0.4992, 0.3323, 0.0528], ["Ga", 0.6657, 0.6655, 0.053], ["Ga", 0.833, 0.9992, 0.0532], ["Ga", 0.6659, 0.1663, 0.053], ["Ga", 0.8308, 0.4994, 0.0537], ["Ga", 0.9994, 0.833, 0.053], ["Ga", 0.0001, 0.3308, 0.0538], ["N", 0.0, 0.5, 0.0664], ["N", 0.1667, 0.8333, 0.0664], ["N", 0.0, 0.0, 0.0664], ["N", 0.1667, 0.3333, 0.0664], ["N", 0.3333, 0.6667, 0.0664], ["N", 0.3333, 0.1667, 0.0664], ["N", 0.5, 0.5, 0.0664], ["N", 0.6667, 0.8333, 0.0664], ["N", 0.5, 0.0, 0.0664], ["N", 0.6667, 0.3333, 0.0664], ["N", 0.8333, 0.6667, 0.0664], ["N", 0.8333, 0.1667, 0.0664], ["Ga", 0.0, 0.5, 0.1065], ["Ga", 0.1667, 0.8333, 0.1065], ["Ga", 0.0, 0.0, 0.1065], ["Ga", 0.1667, 0.3333, 0.1065], ["Ga", 0.3333, 0.6667, 0.1065], ["Ga", 0.3333, 0.1667, 0.1065], ["Ga", 0.5, 0.5, 0.1065], ["Ga", 0.6667, 0.8333, 0.1065], ["Ga", 0.5, 0.0, 0.1065], ["Ga", 0.6667, 0.3333, 0.1065], ["Ga", 0.8333, 0.6667, 0.1065], ["Ga", 0.8333, 0.1667, 0.1065], ["N", 0.1667, 0.6667, 0.1196], ["N", 0.3333, 1.0, 0.1196], ["N", 0.1667, 0.1667, 0.1196], ["N", 0.3333, 0.5, 0.1196], ["N", 0.5, 0.8333, 0.1196], ["N", 0.5, 0.3333, 0.1196], ["N", 0.6667, 0.6667, 0.1196], ["N", 0.8333, 1.0, 0.1196], ["N", 0.6667, 0.1667, 0.1196], ["N", 0.8333, 0.5, 0.1196], ["N", 0.0, 0.8333, 0.1196], ["N", 1.0, 0.3333, 0.1196], ["Ga", 0.1667, 0.6667, 0.1597], ["Ga", 0.3333, 1.0, 0.1597], ["Ga", 0.1667, 0.1667, 0.1597], ["Ga", 0.3333, 0.5, 0.1597], ["Ga", 0.5, 0.8333, 0.1597], ["Ga", 0.5, 0.3333, 0.1597], ["Ga", 0.6667, 0.6667, 0.1597], ["Ga", 0.8333, 1.0, 0.1597], ["Ga", 0.6667, 0.1667, 0.1597], ["Ga", 0.8333, 0.5, 0.1597], ["Ga", 0.0, 0.8333, 0.1597], ["Ga", 1.0, 0.3333, 0.1597], ["N", 0.0, 0.5, 0.1729], ["N", 0.1667, 0.8333, 0.1729], ["N", 0.0, 0.0, 0.1729], ["N", 0.1667, 0.3333, 0.1729], ["N", 0.3333, 0.6667, 0.1729], ["N", 0.3333, 0.1667, 0.1729], ["N", 0.5, 0.5, 0.1729], ["N", 0.6667, 0.8333, 0.1729], ["N", 0.5, 0.0, 0.1729], ["N", 0.6667, 0.3333, 0.1729], ["N", 0.8333, 0.6667, 0.1729], ["N", 0.8333, 0.1667, 0.1729], ["Ga", 0.0, 0.5, 0.213], ["Ga", 0.1667, 0.8333, 0.213], ["Ga", 0.0, 0.0, 0.213], ["Ga", 0.1667, 0.3333, 0.213], ["Ga", 0.3333, 0.6667, 0.213], ["Ga", 0.3333, 0.1667, 0.213], ["Ga", 0.5, 0.5, 0.213], ["Ga", 0.6667, 0.8333, 0.213], ["Ga", 0.5, 0.0, 0.213], ["Ga", 0.6667, 0.3333, 0.213], ["Ga", 0.8333, 0.6667, 0.213], ["Ga", 0.8333, 0.1667, 0.213], ["N", 0.1667, 0.6667, 0.2261], ["N", 0.3333, 1.0, 0.2261], ["N", 0.1667, 0.1667, 0.2261], ["N", 0.3333, 0.5, 0.2261], ["N", 0.5, 0.8333, 0.2261], ["N", 0.5, 0.3333, 0.2261], ["N", 0.6667, 0.6667, 0.2261], ["N", 0.8333, 1.0, 0.2261], ["N", 0.6667, 0.1667, 0.2261], ["N", 0.8333, 0.5, 0.2261], ["N", 0.0, 0.8333, 0.2261], ["N", 1.0, 0.3333, 0.2261], ["H", 0.3333, 1.0, 0.247], ["H", 0.1667, 0.1667, 0.247], ["H", 0.3333, 0.5, 0.247], ["H", 0.5, 0.8333, 0.247], ["H", 0.6667, 0.6667, 0.247], ["H", 0.6667, 0.1667, 0.247], ["H", 0.8333, 0.5, 0.247], ["H", 0.0, 0.8333, 0.247], ["H", 1.0, 0.3333, 0.247], ["O", 0.7246, 0.0516, 0.9102], ["Pr", 0.5532, 0.3899, 0.6459], ["Pr", 0.3308, 0.0456, 0.8761], ["Pr", 0.2395, 0.3042, 0.8634], ["Pr", 0.7018, 0.1245, 0.6463], ["O", 0.2329, 0.8717, 0.7163], ["O", 0.8494, 0.7906, 0.7061], ["O", 0.491, 0.7962, 0.8583], ["Pr", 0.0075, 0.0043, 0.8222], ["O", 0.3045, 0.1367, 0.746], ["O", 0.2199, 0.5162, 0.6723], ["In", 0.1582, 0.4883, 0.6321], ["O", 0.972, 0.9771, 0.9616], ["O", 0.5637, 0.2067, 0.908], ["Pr", 0.9991, 0.3364, 0.8146], ["In", 0.6621, 0.1571, 0.9393], ["In", 0.5275, 0.2337, 0.755], ["O", 0.7655, 0.2719, 0.7546], ["O", 0.5636, 0.9057, 0.6694], ["Pr", 0.3157, 0.8218, 0.9371], ["O", 0.5222, 0.0785, 0.7271], ["O", 0.8442, 0.6293, 0.8813], ["O", 0.2976, 0.6401, 0.9636], ["O", 0.7659, 0.8994, 0.8417], ["O", 0.5124, 0.0545, 0.847], ["In", 0.1923, 0.1674, 0.6361], ["O", 0.1031, 0.9085, 0.7856], ["O", 0.6376, 0.8137, 0.9636], ["O", 0.1416, 0.3364, 0.907], ["O", 0.1658, 0.4973, 0.8521], ["O", 0.1338, 0.7822, 0.9631], ["Pr", 0.4536, 0.8544, 0.71], ["O", 0.5307, 0.7916, 0.7911], ["In", 0.4404, 0.399, 0.8098], ["O", 0.1516, 0.0669, 0.8591], ["O", 0.7941, 0.888, 0.6515], ["O", 0.9747, 0.4642, 0.7138], ["O", 0.4649, 0.051, 0.7853], ["Pr", 0.99, 0.6385, 0.8476], ["O", 0.6718, 0.8975, 0.7289], ["In", 0.6483, 0.6514, 0.9442], ["O", 0.8897, 0.7496, 0.8249], ["Pr", 0.1736, 0.2496, 0.7611], ["In", 0.2617, 0.9327, 0.7589], ["In", 0.7952, 0.9378, 0.693], ["O", 0.4091, 0.6382, 0.9079], ["O", 0.8323, 0.6635, 0.615], ["O", 0.1851, 0.9253, 0.9137], ["O", 0.1222, 0.0124, 0.6669], ["Pr", 0.7154, 0.0474, 0.7678], ["O", 0.3423, 0.2504, 0.9023], ["O", 0.4654, 0.2798, 0.844], ["Pr", 0.7301, 0.0762, 0.861], ["Pr", 0.1505, 0.1307, 0.9319], ["O", 0.8356, 0.145, 0.6899], ["O", 0.9394, 0.3546, 0.6515], ["O", 0.7908, 0.8149, 0.9158], ["In", 0.9544, 0.8455, 0.6424], ["O", 0.0386, 0.9999, 0.6116], ["O", 0.2729, 0.7562, 0.772], ["O", 0.1138, 0.6094, 0.9029], ["O", 0.5967, 0.508, 0.9117], ["In", 0.0192, 0.3954, 0.8861], ["Pr", 0.3247, 0.1072, 0.696], ["In", 0.4924, 0.3175, 0.9366], ["Pr", 0.391, 0.8527, 0.817], ["O", 0.1663, 0.3131, 0.9619], ["O", 0.7657, 0.483, 0.6729], ["O", 0.844, 0.3674, 0.8663], ["O", 0.1232, 0.4378, 0.7703], ["O", 0.6409, 0.9735, 0.6025], ["O", 0.3385, 0.6619, 0.6136], ["Pr", 0.6512, 0.3983, 0.8773], ["Pr", 0.0017, 0.6992, 0.7013], ["O", 0.5531, 0.5669, 0.8378], ["O", 0.7522, 0.1769, 0.8142], ["O", 0.4142, 0.6258, 0.7256], ["O", 0.5178, 0.5277, 0.614], ["O", 0.6576, 0.3234, 0.9607], ["Pr", 0.6329, 0.7146, 0.8781], ["In", 0.0287, 0.3412, 0.6901], ["O", 0.7048, 0.3315, 0.6149], ["O", 0.983, 0.2051, 0.8545], ["O", 0.2154, 0.2764, 0.8136], ["O", 0.9476, 0.1256, 0.7843], ["In", 0.6675, 0.7397, 0.8116], ["O", 0.4963, 0.9945, 0.9616], ["Pr", 0.5517, 0.7243, 0.6407], ["O", 0.1567, 0.315, 0.6139], ["In", 0.3479, 0.4605, 0.6944], ["O", 0.5417, 0.5864, 0.6769], ["O", 0.8235, 0.1559, 0.9623], ["O", 0.3669, 0.1949, 0.6145], ["In", 0.3395, 0.6132, 0.7657], ["O", 0.2273, 0.8057, 0.854], ["In", 0.295, 0.6751, 0.876], ["Pr", 0.72, 0.3063, 0.7048], ["O", 0.8152, 0.6451, 0.962], ["O", 0.1659, 0.3025, 0.7144], ["O", 0.0355, 0.5419, 0.609], ["In", 0.9238, 0.7053, 0.7843], ["O", 0.8949, 0.6119, 0.7464], ["O", 0.7456, 0.723, 0.775], ["O", 0.3345, 0.2931, 0.6687], ["O", 0.569, 0.3795, 0.7231], ["In", 0.7997, 0.9761, 0.9415], ["In", 0.955, 0.4657, 0.7576], ["In", 0.2878, 0.486, 0.9376], ["O", 0.3296, 0.1629, 0.9609], ["In", 0.5792, 0.2068, 0.8165], ["O", 0.0294, 0.7157, 0.6553], ["In", 0.8862, 0.5184, 0.6374], ["Pr", 0.6529, 0.6328, 0.7317], ["O", 0.5836, 0.3556, 0.7904], ["Pr", 0.9676, 0.7306, 0.9236], ["O", 0.959, 0.536, 0.8013], ["O", 0.5493, 0.1807, 0.6691], ["O", 0.4691, 0.4811, 0.9613], ["O", 0.4017, 0.466, 0.7723]]}, "structure_after_r2scan": {"lattice_angstrom": [[9.567, 5.524, 0.0], [-9.567, 5.524, 0.0], [0.0, 0.0, 48.774]], "sites_fractional": [["Ga", 0.0016, 0.5026, 0.5738], ["Ga", 0.1722, 0.8329, 0.5699], ["Ga", 0.0113, 0.0038, 0.5756], ["Ga", 0.1671, 0.3301, 0.5767], ["Ga", 0.3353, 0.6654, 0.5771], ["Ga", 0.3436, 0.1757, 0.5781], ["Ga", 0.5024, 0.5049, 0.5775], ["Ga", 0.672, 0.8385, 0.5697], ["Ga", 0.5226, 0.0061, 0.5756], ["Ga", 0.674, 0.3405, 0.5777], ["Ga", 0.8369, 0.6692, 0.5776], ["Ga", 0.818, 0.1555, 0.575], ["N", 0.1741, 0.6684, 0.5607], ["N", 0.3449, 0.0029, 0.5652], ["N", 0.1752, 0.1696, 0.5622], ["N", 0.3326, 0.4989, 0.5628], ["N", 0.5012, 0.832, 0.5618], ["N", 0.5079, 0.3408, 0.5632], ["N", 0.6722, 0.6712, 0.5622], ["N", 0.8423, 0.0029, 0.5619], ["N", 0.6687, 0.177, 0.5602], ["N", 0.8363, 0.5053, 0.5621], ["N", 0.005, 0.8341, 0.5621], ["N", 0.9948, 0.327, 0.5639], ["Ga", 0.1679, 0.6658, 0.5212], ["Ga", 0.3367, 0.0029, 0.5227], ["Ga", 0.1687, 0.1681, 0.5226], ["Ga", 0.3334, 0.4994, 0.523], ["Ga", 0.4982, 0.8324, 0.5216], ["Ga", 0.5018, 0.3348, 0.5233], ["Ga", 0.667, 0.6652, 0.5221], ["Ga", 0.836, 0.0018, 0.5214], ["Ga", 0.6672, 0.1694, 0.5213], ["Ga", 0.8325, 0.5001, 0.5226], ["Ga", 0.9986, 0.8326, 0.5219], ["Ga", 0.9996, 0.332, 0.523], ["N", 0.0, 0.5, 0.5089], ["N", 0.1667, 0.8333, 0.5089], ["N", 0.0, 0.0, 0.5089], ["N", 0.1667, 0.3333, 0.5089], ["N", 0.3333, 0.6667, 0.5089], ["N", 0.3333, 0.1667, 0.5089], ["N", 0.5, 0.5, 0.5089], ["N", 0.6667, 0.8333, 0.5089], ["N", 0.5, 0.0, 0.5089], ["N", 0.6667, 0.3333, 0.5089], ["N", 0.8333, 0.6667, 0.5089], ["N", 0.8333, 0.1667, 0.5089], ["Ga", 0.0, 0.5, 0.4688], ["Ga", 0.1667, 0.8333, 0.4688], ["Ga", 0.0, 0.0, 0.4688], ["Ga", 0.1667, 0.3333, 0.4688], ["Ga", 0.3333, 0.6667, 0.4688], ["Ga", 0.3333, 0.1667, 0.4688], ["Ga", 0.5, 0.5, 0.4688], ["Ga", 0.6667, 0.8333, 0.4688], ["Ga", 0.5, 0.0, 0.4688], ["Ga", 0.6667, 0.3333, 0.4688], ["Ga", 0.8333, 0.6667, 0.4688], ["Ga", 0.8333, 0.1667, 0.4688], ["N", 0.1667, 0.6667, 0.4556], ["N", 0.3333, 1.0, 0.4556], ["N", 0.1667, 0.1667, 0.4556], ["N", 0.3333, 0.5, 0.4556], ["N", 0.5, 0.8333, 0.4556], ["N", 0.5, 0.3333, 0.4556], ["N", 0.6667, 0.6667, 0.4556], ["N", 0.8333, 1.0, 0.4556], ["N", 0.6667, 0.1667, 0.4556], ["N", 0.8333, 0.5, 0.4556], ["N", 0.0, 0.8333, 0.4556], ["N", 1.0, 0.3333, 0.4556], ["Ga", 0.1667, 0.6667, 0.4155], ["Ga", 0.3333, 1.0, 0.4155], ["Ga", 0.1667, 0.1667, 0.4155], ["Ga", 0.3333, 0.5, 0.4155], ["Ga", 0.5, 0.8333, 0.4155], ["Ga", 0.5, 0.3333, 0.4155], ["Ga", 0.6667, 0.6667, 0.4155], ["Ga", 0.8333, 1.0, 0.4155], ["Ga", 0.6667, 0.1667, 0.4155], ["Ga", 0.8333, 0.5, 0.4155], ["Ga", 0.0, 0.8333, 0.4155], ["Ga", 1.0, 0.3333, 0.4155], ["N", 0.0, 0.5, 0.4024], ["N", 0.1667, 0.8333, 0.4024], ["N", 0.0, 0.0, 0.4024], ["N", 0.1667, 0.3333, 0.4024], ["N", 0.3333, 0.6667, 0.4024], ["N", 0.3333, 0.1667, 0.4024], ["N", 0.5, 0.5, 0.4024], ["N", 0.6667, 0.8333, 0.4024], ["N", 0.5, 0.0, 0.4024], ["N", 0.6667, 0.3333, 0.4024], ["N", 0.8333, 0.6667, 0.4024], ["N", 0.8333, 0.1667, 0.4024], ["Ga", 0.0, 0.5, 0.3623], ["Ga", 0.1667, 0.8333, 0.3623], ["Ga", 0.0, 0.0, 0.3623], ["Ga", 0.1667, 0.3333, 0.3623], ["Ga", 0.3333, 0.6667, 0.3623], ["Ga", 0.3333, 0.1667, 0.3623], ["Ga", 0.5, 0.5, 0.3623], ["Ga", 0.6667, 0.8333, 0.3623], ["Ga", 0.5, 0.0, 0.3623], ["Ga", 0.6667, 0.3333, 0.3623], ["Ga", 0.8333, 0.6667, 0.3623], ["Ga", 0.8333, 0.1667, 0.3623], ["N", 0.1667, 0.6667, 0.3491], ["N", 0.3333, 1.0, 0.3491], ["N", 0.1667, 0.1667, 0.3491], ["N", 0.3333, 0.5, 0.3491], ["N", 0.5, 0.8333, 0.3491], ["N", 0.5, 0.3333, 0.3491], ["N", 0.6667, 0.6667, 0.3491], ["N", 0.8333, 1.0, 0.3491], ["N", 0.6667, 0.1667, 0.3491], ["N", 0.8333, 0.5, 0.3491], ["N", 0.0, 0.8333, 0.3491], ["N", 1.0, 0.3333, 0.3491], ["H", 0.3333, 1.0, 0.3282], ["H", 0.1667, 0.1667, 0.3282], ["H", 0.3333, 0.5, 0.3282], ["H", 0.5, 0.8333, 0.3282], ["H", 0.6667, 0.6667, 0.3282], ["H", 0.6667, 0.1667, 0.3282], ["H", 0.8333, 0.5, 0.3282], ["H", 0.0, 0.8333, 0.3282], ["H", 1.0, 0.3333, 0.3282], ["Ga", 0.999, 0.4994, 0.0064], ["Ga", 0.158, 0.8277, 0.9991], ["Ga", 0.9934, 0.9963, 0.999], ["Ga", 0.1657, 0.3295, 0.9987], ["Ga", 0.3275, 0.6618, 0.0006], ["Ga", 0.3295, 0.164, 0.9983], ["Ga", 0.4913, 0.4947, 0.0002], ["Ga", 0.6593, 0.8306, 0.0012], ["Ga", 0.4965, 0.9988, 0.999], ["Ga", 0.6616, 0.3306, 0.9987], ["Ga", 0.8318, 0.6653, 0.999], ["Ga", 0.8281, 0.1646, 0.9998], ["N", 0.1638, 0.6658, 0.0145], ["N", 0.3277, 0.9962, 0.012], ["N", 0.1621, 0.162, 0.0126], ["N", 0.328, 0.4962, 0.0137], ["N", 0.493, 0.8312, 0.0134], ["N", 0.4963, 0.3308, 0.0127], ["N", 0.6621, 0.6622, 0.0126], ["N", 0.8286, 0.9985, 0.0132], ["N", 0.6625, 0.1657, 0.0129], ["N", 0.8296, 0.497, 0.0128], ["N", 0.9948, 0.8314, 0.013], ["N", 0.9982, 0.3307, 0.0126], ["Ga", 0.168, 0.6685, 0.0542], ["Ga", 0.3327, 0.9999, 0.0523], ["Ga", 0.1663, 0.1657, 0.0525], ["Ga", 0.3328, 0.4994, 0.0532], ["Ga", 0.4991, 0.8337, 0.0531], ["Ga", 0.4991, 0.3326, 0.0527], ["Ga", 0.666, 0.6659, 0.0528], ["Ga", 0.8333, 0.9997, 0.053], ["Ga", 0.6657, 0.1663, 0.0528], ["Ga", 0.831, 0.4997, 0.0535], ["Ga", 0.9996, 0.8336, 0.0528], ["Ga", 0.0003, 0.3314, 0.0535], ["N", 0.0, 0.5, 0.0664], ["N", 0.1667, 0.8333, 0.0664], ["N", 0.0, 0.0, 0.0664], ["N", 0.1667, 0.3333, 0.0664], ["N", 0.3333, 0.6667, 0.0664], ["N", 0.3333, 0.1667, 0.0664], ["N", 0.5, 0.5, 0.0664], ["N", 0.6667, 0.8333, 0.0664], ["N", 0.5, 0.0, 0.0664], ["N", 0.6667, 0.3333, 0.0664], ["N", 0.8333, 0.6667, 0.0664], ["N", 0.8333, 0.1667, 0.0664], ["Ga", 0.0, 0.5, 0.1065], ["Ga", 0.1667, 0.8333, 0.1065], ["Ga", 0.0, 0.0, 0.1065], ["Ga", 0.1667, 0.3333, 0.1065], ["Ga", 0.3333, 0.6667, 0.1065], ["Ga", 0.3333, 0.1667, 0.1065], ["Ga", 0.5, 0.5, 0.1065], ["Ga", 0.6667, 0.8333, 0.1065], ["Ga", 0.5, 0.0, 0.1065], ["Ga", 0.6667, 0.3333, 0.1065], ["Ga", 0.8333, 0.6667, 0.1065], ["Ga", 0.8333, 0.1667, 0.1065], ["N", 0.1667, 0.6667, 0.1196], ["N", 0.3333, 1.0, 0.1196], ["N", 0.1667, 0.1667, 0.1196], ["N", 0.3333, 0.5, 0.1196], ["N", 0.5, 0.8333, 0.1196], ["N", 0.5, 0.3333, 0.1196], ["N", 0.6667, 0.6667, 0.1196], ["N", 0.8333, 1.0, 0.1196], ["N", 0.6667, 0.1667, 0.1196], ["N", 0.8333, 0.5, 0.1196], ["N", 0.0, 0.8333, 0.1196], ["N", 1.0, 0.3333, 0.1196], ["Ga", 0.1667, 0.6667, 0.1597], ["Ga", 0.3333, 1.0, 0.1597], ["Ga", 0.1667, 0.1667, 0.1597], ["Ga", 0.3333, 0.5, 0.1597], ["Ga", 0.5, 0.8333, 0.1597], ["Ga", 0.5, 0.3333, 0.1597], ["Ga", 0.6667, 0.6667, 0.1597], ["Ga", 0.8333, 1.0, 0.1597], ["Ga", 0.6667, 0.1667, 0.1597], ["Ga", 0.8333, 0.5, 0.1597], ["Ga", 0.0, 0.8333, 0.1597], ["Ga", 1.0, 0.3333, 0.1597], ["N", 0.0, 0.5, 0.1729], ["N", 0.1667, 0.8333, 0.1729], ["N", 0.0, 0.0, 0.1729], ["N", 0.1667, 0.3333, 0.1729], ["N", 0.3333, 0.6667, 0.1729], ["N", 0.3333, 0.1667, 0.1729], ["N", 0.5, 0.5, 0.1729], ["N", 0.6667, 0.8333, 0.1729], ["N", 0.5, 0.0, 0.1729], ["N", 0.6667, 0.3333, 0.1729], ["N", 0.8333, 0.6667, 0.1729], ["N", 0.8333, 0.1667, 0.1729], ["Ga", 0.0, 0.5, 0.213], ["Ga", 0.1667, 0.8333, 0.213], ["Ga", 0.0, 0.0, 0.213], ["Ga", 0.1667, 0.3333, 0.213], ["Ga", 0.3333, 0.6667, 0.213], ["Ga", 0.3333, 0.1667, 0.213], ["Ga", 0.5, 0.5, 0.213], ["Ga", 0.6667, 0.8333, 0.213], ["Ga", 0.5, 0.0, 0.213], ["Ga", 0.6667, 0.3333, 0.213], ["Ga", 0.8333, 0.6667, 0.213], ["Ga", 0.8333, 0.1667, 0.213], ["N", 0.1667, 0.6667, 0.2261], ["N", 0.3333, 1.0, 0.2261], ["N", 0.1667, 0.1667, 0.2261], ["N", 0.3333, 0.5, 0.2261], ["N", 0.5, 0.8333, 0.2261], ["N", 0.5, 0.3333, 0.2261], ["N", 0.6667, 0.6667, 0.2261], ["N", 0.8333, 1.0, 0.2261], ["N", 0.6667, 0.1667, 0.2261], ["N", 0.8333, 0.5, 0.2261], ["N", 0.0, 0.8333, 0.2261], ["N", 1.0, 0.3333, 0.2261], ["H", 0.3333, 1.0, 0.247], ["H", 0.1667, 0.1667, 0.247], ["H", 0.3333, 0.5, 0.247], ["H", 0.5, 0.8333, 0.247], ["H", 0.6667, 0.6667, 0.247], ["H", 0.6667, 0.1667, 0.247], ["H", 0.8333, 0.5, 0.247], ["H", 0.0, 0.8333, 0.247], ["H", 1.0, 0.3333, 0.247], ["O", 0.7262, 0.0624, 0.9094], ["Pr", 0.548, 0.3967, 0.6464], ["Pr", 0.3399, 0.0678, 0.8762], ["Pr", 0.2479, 0.3265, 0.8639], ["Pr", 0.7029, 0.1447, 0.6472], ["O", 0.2231, 0.8776, 0.7178], ["O", 0.8394, 0.8052, 0.7073], ["O", 0.5, 0.8279, 0.8608], ["Pr", 0.0132, 0.0282, 0.825], ["O", 0.2981, 0.1521, 0.7464], ["O", 0.2153, 0.5214, 0.6729], ["In", 0.1568, 0.4968, 0.6328], ["O", 0.9777, 0.9905, 0.9611], ["O", 0.5707, 0.2246, 0.9072], ["Pr", 0.0023, 0.3584, 0.8157], ["In", 0.6609, 0.1642, 0.9384], ["In", 0.5224, 0.2521, 0.7556], ["O", 0.7451, 0.2832, 0.7547], ["O", 0.57, 0.9168, 0.6712], ["Pr", 0.3143, 0.8254, 0.9366], ["O", 0.5053, 0.0966, 0.7256], ["O", 0.8435, 0.6489, 0.881], ["O", 0.2963, 0.6452, 0.9638], ["O", 0.7866, 0.9173, 0.8487], ["O", 0.5164, 0.0788, 0.8463], ["In", 0.1894, 0.1732, 0.6371], ["O", 0.106, 0.9232, 0.7861], ["O", 0.6451, 0.8233, 0.9636], ["O", 0.1466, 0.3544, 0.9068], ["O", 0.1731, 0.5165, 0.8518], ["O", 0.132, 0.7852, 0.9628], ["Pr", 0.4533, 0.8725, 0.7118], ["O", 0.6027, 0.8893, 0.8019], ["In", 0.4436, 0.4271, 0.8102], ["O", 0.1595, 0.091, 0.8611], ["O", 0.7916, 0.8949, 0.6515], ["O", 0.9642, 0.4798, 0.7146], ["O", 0.4605, 0.0742, 0.7861], ["Pr", 0.994, 0.66, 0.8477], ["O", 0.6659, 0.9138, 0.7308], ["In", 0.6577, 0.6616, 0.9447], ["O", 0.8932, 0.7738, 0.8246], ["Pr", 0.1703, 0.2576, 0.7628], ["In", 0.2661, 0.9508, 0.7597], ["In", 0.7819, 0.9495, 0.6932], ["O", 0.406, 0.6621, 0.9088], ["O", 0.8389, 0.6746, 0.6147], ["O", 0.1949, 0.9421, 0.914], ["O", 0.1198, 0.018, 0.6676], ["Pr", 0.7262, 0.0661, 0.7703], ["O", 0.3486, 0.2679, 0.9026], ["O", 0.4701, 0.3059, 0.8448], ["Pr", 0.727, 0.0846, 0.8597], ["Pr", 0.1557, 0.1431, 0.9313], ["O", 0.8306, 0.1616, 0.6909], ["O", 0.9368, 0.3642, 0.6518], ["O", 0.8014, 0.8292, 0.9169], ["In", 0.953, 0.8532, 0.6433], ["O", 0.0373, 0.0066, 0.6121], ["O", 0.3172, 0.7897, 0.7702], ["O", 0.1107, 0.6291, 0.9014], ["O", 0.5944, 0.5246, 0.9113], ["In", 0.0216, 0.4108, 0.8852], ["Pr", 0.325, 0.1189, 0.6972], ["In", 0.4959, 0.3298, 0.9363], ["Pr", 0.4038, 0.8787, 0.8168], ["O", 0.1707, 0.3223, 0.9616], ["O", 0.7576, 0.4906, 0.672], ["O", 0.8555, 0.4002, 0.8637], ["O", 0.1003, 0.4416, 0.7695], ["O", 0.6672, 0.031, 0.6028], ["O", 0.3419, 0.6715, 0.6144], ["Pr", 0.657, 0.419, 0.8769], ["Pr", 0.9932, 0.716, 0.7029], ["O", 0.5528, 0.5902, 0.8395], ["O", 0.761, 0.2088, 0.8145], ["O", 0.4115, 0.6387, 0.724], ["O", 0.5256, 0.5425, 0.6135], ["O", 0.6557, 0.327, 0.9609], ["Pr", 0.634, 0.7344, 0.8806], ["In", 0.0241, 0.358, 0.6917], ["O", 0.7016, 0.3396, 0.6151], ["O", 0.9864, 0.2271, 0.8558], ["O", 0.2184, 0.2968, 0.8144], ["O", 0.9533, 0.1395, 0.787], ["In", 0.6874, 0.7693, 0.8157], ["O", 0.4962, 0.9989, 0.961], ["Pr", 0.5529, 0.7325, 0.6423], ["O", 0.1567, 0.323, 0.6146], ["In", 0.3447, 0.4669, 0.6947], ["O", 0.5373, 0.5889, 0.6761], ["O", 0.8217, 0.1634, 0.9623], ["O", 0.3638, 0.2024, 0.6147], ["In", 0.3016, 0.6021, 0.7603], ["O", 0.2332, 0.8271, 0.8535], ["In", 0.2977, 0.6963, 0.8752], ["Pr", 0.7107, 0.3196, 0.7052], ["O", 0.8232, 0.6517, 0.9616], ["O", 0.1631, 0.3244, 0.717], ["O", 0.0378, 0.5542, 0.6092], ["In", 0.9202, 0.7268, 0.7841], ["O", 0.8782, 0.6241, 0.7468], ["O", 0.7319, 0.7309, 0.7769], ["O", 0.3291, 0.3003, 0.6693], ["O", 0.5603, 0.396, 0.7232], ["In", 0.8034, 0.9882, 0.941], ["In", 0.9307, 0.4732, 0.7587], ["In", 0.2938, 0.4969, 0.9372], ["O", 0.3318, 0.1733, 0.9607], ["In", 0.5846, 0.233, 0.8164], ["O", 0.0262, 0.722, 0.6567], ["In", 0.8858, 0.5283, 0.6379], ["Pr", 0.6463, 0.6469, 0.7335], ["O", 0.5815, 0.3796, 0.7906], ["Pr", 0.9747, 0.7482, 0.9226], ["O", 0.9603, 0.5586, 0.8012], ["O", 0.5425, 0.1913, 0.6695], ["O", 0.4748, 0.4914, 0.9615], ["O", 0.3897, 0.4842, 0.7729]]}, "definitions": "The barrier for holes is the channel's valence edge less the insulator's, and that for electrons is the insulator's conduction edge less the channel's. By our own rule, the glass's valence edge passes over one filled level for every 20 anions, which in oxides usually puts it 0.2 to 0.7 eV under the highest, and with nitrogen can put it further. Its conduction edge passes over up to as many empty levels that are spread over fewer than ten atoms.", "run_times": ["r²SCAN and HSE06 on the channel's crystal in our DFT code (4 atoms): 11 s on 16 vCPUs (Intel Xeon).", "melt, quench and vibrations of the glass with PET-MAD, 6 runs (105 atoms): 906 to 2,257 s each on 4 vCPUs (AMD EPYC, Intel Xeon).", "r²SCAN relaxation of the glass in our DFT code, 6 runs (105 atoms): 140 to 1,167 s each on 16 vCPUs (AMD EPYC, Intel Xeon).", "levels of the glass in our DFT code, once with HSE06 and twice with dielectric-dependent PBE0, 6 runs (105 atoms): 323 to 586 s each on 16 vCPUs (AMD EPYC, Intel Xeon).", "melt and quench of the insulator on the channel with PET-MAD, 10 runs (287 atoms): 722 to 1,549 s each on 16 vCPUs (AMD EPYC, Intel Xeon).", "r²SCAN relaxation of the stack in our DFT code, 10 runs (377 atoms): 422 to 838 s each on 16 vCPUs (AMD EPYC, Intel Xeon)."]}